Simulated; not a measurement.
{"formula": "Mo4Rh3Ir2", "space_group": "C2/m", "property": "relaxed structure and formation energy", "method": {"name": "r²SCAN", "program": "dft", "known_error": "On alloys and other crystals with few anions or none in our tests, it missed measured formation enthalpies by 0.05 eV per atom and volumes by 1.5% on average. Its competing phases and elements may have used any of our builds. Put on one zero, their energies agreed within 0.13 meV per atom in nine of ten, but about one magnetic run in fifty ended in another state."}, "notes": ["A learned potential took the relaxation's first steps, and DFT finished it. No distortion of lower symmetry was looked for, except any that an order of spins or orbitals brings, so the crystal may be unstable against one.", "The values with spin–orbit coupling rest on a further run, with no atom moved. All the others leave it out.", "The hull is built from a list of measured and predicted phases of these elements, in the same method. Most of those were relaxed by a learned potential and then loosely by DFT, which in a few left the potential's cell as it was.", "In our tests the cohesive energies of 22 transition metals missed by 0.4 eV per atom on average, and a compound carries its elements' errors in proportion.", "The states at the Fermi level are averaged over about 0.1 eV.", "A label such as Mo1 counts that element's sites, in the structure's order.", "The formation energy is relative to bcc Mo, fcc Rh and fcc Ir.", "Our list of phases has no other structure of this formula, so none was compared."], "structure": {"cell": {"a": 8.676, "b": 3.875, "c": 8.217, "beta": 108.54}, "sites": [["Mo", "4i", 0.0058, 0, 0.3326], ["Mo", "4i", 0.332, 0, 0.1076], ["Rh", "2a", 0, 0, 0], ["Rh", "4i", 0.3331, 0, 0.4424], ["Ir", "4i", 0.3333, 0, 0.7797]], "relaxed_in": "r²SCAN", "before_relaxation": {"source": "a calculated one from the Alexandria database", "space_group": "C2/m", "cell": {"a": 8.738, "b": 3.904, "c": 8.284, "beta": 108.47}, "sites": [["Mo", "4i", 0.0054, 0, 0.333], ["Mo", "4i", 0.332, 0, 0.1077], ["Rh", "2a", 0, 0, 0], ["Rh", "4i", 0.3334, 0, 0.442], ["Ir", "4i", 0.333, 0, 0.7802]]}}, "values": {"formation_energy_eV_per_atom": -0.205, "energy_above_hull_meV_per_atom": 74, "cohesive_energy_eV_per_atom": 6.1, "band_gap_eV": 0.0, "states_at_fermi_level_per_eV_per_atom": 0.67, "unenhanced_sommerfeld_coefficient_mJ_per_K2_per_mol_of_atoms": 1.58, "density_g_per_cm3": 13.65, "volume_Å3_per_atom": 14.55, "magnetic_order": "none", "formation_energy_with_spin_orbit_eV_per_atom": -0.207, "band_gap_with_spin_orbit_eV": 0.0, "states_at_fermi_level_with_spin_orbit_per_eV_per_atom": 0.67, "dimensions_of_bonding": 3, "is_polar": false, "nearest_neighbours_Å": {"Mo–Rh": 2.69, "Mo–Ir": 2.7}, "neighbours": {"Mo1": "6 Rh at 2.69 to 2.77 Å, 3 Ir (2 at 2.72 and 1 at 2.79 Å) and 3 Mo (2 at 2.77 and 1 at 2.78 Å) [cuboctahedron]", "Mo2": "4 Ir (1 at 2.70, 2 at 2.74 and 1 at 2.75 Å), 4 Mo (2 at 2.70 and 2 at 2.77 Å) and 4 Rh (3 at 2.73 and 1 at 2.75 Å) [cuboctahedron]", "Rh1": "8 Mo (2 at 2.72 and 6 at 2.73 Å) and 4 Ir at 2.73 Å [cuboctahedron]", "Rh2": "6 Mo at 2.69 to 2.77 Å, 3 Ir (2 at 2.74 and 1 at 2.77 Å) and 3 Rh (1 at 2.75 and 2 at 2.76 Å) [cuboctahedron]", "Ir": "7 Mo at 2.70 to 2.79 Å and 5 Rh (2 at 2.73, 2 at 2.74 and 1 at 2.77 Å) [cuboctahedron]"}, "shortest_distances_of_other_pairs_Å": {"Ir–Ir": 3.85}, "lowest_mixture_of_other_formulas": [{"formula": "MoRh2", "space_group": "Pnma", "share_of_atoms": 0.5, "formation_energy_eV_per_atom": -0.256, "structure_is_from": "Alexandria"}, {"formula": "MoIr", "space_group": "Pmma", "share_of_atoms": 0.444, "formation_energy_eV_per_atom": -0.34, "structure_is_from": "the Materials Project"}, {"formula": "Mo", "share_of_atoms": 0.056}], "energy_above_that_mixture_meV_per_atom": 74}, "notes_on_the_results": {"notes": ["No lower state came from starting with parallel or opposed spins."]}, "run_times": {"relaxation_and_ground_state": ["The learned potential PET-MAD, first guess at the structure, which DFT may not use (9 atoms): 15 s on 4 vCPUs (Intel Xeon).", "r²SCAN single point, 8 runs (9 atoms): from 15 s (240 k-points, light settings) to 43 s (240 k-points, spin-polarised, light settings) on 4 vCPUs (Intel Xeon), summing to 3.3 min.", "r²SCAN single point, 5 runs: from 9 s (9 atoms, 675 k-points) to 35 s (18 atoms, 160 k-points, spin-polarised, light settings) on 16 vCPUs, summing to 1.7 min.", "r²SCAN relaxation, 2 runs (9 atoms): 11 s (288 k-points, 6 steps) and 14 s (675 k-points, 4 steps) on 16 vCPUs (AMD EPYC).", "r²SCAN single point with band energies (9 atoms, 320 k-points, bands at 482 k-points): 10 s on 16 vCPUs (AMD EPYC).", "r²SCAN single point with density of states (9 atoms, 144 k-points, 1,152-point k-mesh for the density of states): 14 s on 16 vCPUs (Intel Xeon).", "r²SCAN+SOC single point with density of states (9 atoms, 144 k-points, 1,152-point k-mesh for the density of states): 31 s on 16 vCPUs (AMD EPYC).", "Together these used 62 vCPU-minutes."]}}